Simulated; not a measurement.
{"material": "Cu(111) on NbB(010) (CrB structure)", "family": "metal films on borides", "design": {"metal": "Cu(111)", "substrate": "NbB(010)"}, "interface": "Cu(111) on NbB(010) (CrB structure)", "metal_structure": "fcc", "model": "A clean film on a clean face, at 0 K. It is strained to a common cell with at least six of its atoms to a layer, and never to a smaller one or a multiple of that, even where the two lattices match, so it usually meets the face at many different sites. The work of adhesion is the work to part them, or twice the metal's surface energy if that is less. The contact angle follows from it by the Young–Dupré equation.", "method": "r²SCAN+rVV10 with PAW at 450 eV, in the DFT code. The learned potential PET-MAD searched for the face's reconstruction and the film's placing, and DFT relaxed the lowest that it found, with the ceramic's lower half held and the film's outer layers rigid. There is no dipole correction. Each material's crystal and surface energy, and an insulator's band edges, were calculated once beforehand, and aren't among this design's timed runs.", "check_against_measurements": {"summary": "The work of adhesion was compared with published wetting, mostly read at second hand (Samsonov 1973, Passerone 2006 and 2007, and others). Nearly all is of liquid drops, whose works were divided by 0.78, the median ratio of the liquids' measured tensions to the calculated surface energies. On 18 pairs, changes were 1.21 J/m² off, against 1.36 for predicting none. All 18 were calculated to wet fully, though 13 were measured at over 90°, perhaps on oxidised faces. Each value is then twice the metal's surface energy, whatever the substrate. With one disputed pair, Cu on TiB₂, the method is no better than predicting no change. The height is unchecked. Those pairs are all on TiB₂, ZrB₂ and HfB₂, so the other borides are unchecked, as are films of Sb, Bi and compounds.", "properties": {"work of adhesion": {"bar": "missed, with an error in a change of 1.21 J/m² where at most 0.45 was allowed, and 55% of signs right where 80% were needed", "least_change_taken_as_resolved": "1.3 J/m²"}}}, "work_of_adhesion_J_per_m2": 3.71, "work_to_part_J_per_m2": 3.71, "work_to_part_before_sides_relax_J_per_m2": 4.02, "work_to_part_by_PET_MAD_J_per_m2": 3.12, "given_back_as_sides_relax_J_per_m2": {"film": 0.23, "ceramic": 0.08}, "contact_angle_degrees": 0, "metal_surface_energy_J_per_m2": 1.85, "ceramic_surface_energy_mean_of_both_faces_J_per_m2": 3.72, "first_layer_above_highest_ceramic_atom_angstrom": 2.24, "first_layer_to_nearest_ceramic_atom": {"Cu–Nb": {"least_angstrom": 2.51, "mean_angstrom": 2.66, "film_atoms": 15, "film_atoms_near_the_least": 15, "near_means_within_angstrom": 0.35}, "Cu–B": {"least_angstrom": 2.55, "mean_angstrom": 3.33, "film_atoms": 15, "film_atoms_near_the_least": 2, "near_means_within_angstrom": 0.35}}, "in_the_top_angstrom_of_a_cell_of_the_bare_face": "1 Nb and 1 B", "area_angstrom2": 83.3, "film_principal_strains": [0.0068, 0.0049], "angle_as_laid_between_film_shortest_in_plane_bond_and_face_shortest_repeat_degrees": 0.0, "k_mesh": [3, 3, 1], "crystals": ["NbB is indexed in Cmcm, with a = 3.293 Å, b = 8.729 Å, c = 3.163 Å, as DFT relaxed it. It started from the Crystallography Open Database's entry 1511254, which PET-MAD relaxed first."], "structure_relaxed_by_PET_MAD": {"cell_angstrom": [[-6.586, 6.326, 0.0], [-6.586, -6.326, 0.0], [0.0, 0.0, 26.398]], "elements": ["Nb", "Nb", "Nb", "Nb", "Nb", "Nb", "Nb", "Nb", "B", "B", "B", "B", "B", "B", "B", "B", "B", "B", "B", "B", "B", "B", "B", "B", "Nb", "Nb", "Nb", "Nb", "Nb", "Nb", "Nb", "Nb", "Nb", "Nb", "Nb", "Nb", "Nb", "Nb", "Nb", "Nb", "B", "B", "B", "B", "B", "B", "B", "B", "B", "B", "B", "B", "B", "B", "B", "B", "Nb", "Nb", "Nb", "Nb", "Nb", "Nb", "Nb", "Nb", "Cu", "Cu", "Cu", "Cu", "Cu", "Cu", "Cu", "Cu", "Cu", "Cu", "Cu", "Cu", "Cu", "Cu", "Cu", "Cu", "Cu", "Cu", "Cu", "Cu", "Cu", "Cu", "Cu", "Cu", "Cu", "Cu", "Cu", "Cu", "Cu", "Cu", "Cu", "Cu", "Cu", "Cu", "Cu", "Cu", "Cu", "Cu", "Cu", "Cu", "Cu", "Cu", "Cu", "Cu", "Cu", "Cu", "Cu", "Cu", "Cu", "Cu", "Cu", "Cu", "Cu", "Cu", "Cu", "Cu", "Cu", "Cu", "Cu", "Cu"], "positions_angstrom": [[-3.293, -0.792, 5.5], [-6.586, -0.792, 5.5], [-6.586, -3.955, 5.5], [-3.293, 2.371, 5.5], [-6.586, 2.371, 5.5], [-9.879, 2.371, 5.5], [-9.879, -0.792, 5.5], [-6.586, 5.534, 5.5], [-4.94, -2.373, 6.255], [-8.233, -2.373, 6.255], [-1.647, 0.79, 6.255], [-4.94, 0.79, 6.255], [-8.233, 0.79, 6.255], [-11.526, 0.79, 6.255], [-4.94, 3.953, 6.255], [-8.233, 3.953, 6.255], [-4.939, -0.791, 7.205], [-8.232, -0.791, 7.205], [-8.232, -3.954, 7.205], [-4.939, 2.372, 7.205], [-8.232, 2.372, 7.205], [-4.939, -3.954, 7.205], [-11.526, -0.791, 7.205], [-1.646, -0.791, 7.205], [-3.293, -2.372, 7.985], [-6.586, -2.372, 7.985], [-6.586, -5.535, 7.985], [-3.293, 0.791, 7.985], [-6.586, 0.791, 7.985], [-9.879, 0.791, 7.985], [-9.879, -2.372, 7.985], [-6.586, 3.954, 7.985], [-4.943, -0.79, 9.825], [-8.24, -0.79, 9.847], [-8.231, -3.95, 9.829], [-4.939, 2.375, 9.828], [-8.236, 2.374, 9.837], [-4.934, -3.951, 9.836], [-11.516, -0.79, 9.846], [-1.642, -0.791, 9.826], [-3.291, -2.372, 10.608], [-6.583, -2.37, 10.623], [-6.592, -5.534, 10.612], [-3.291, 0.792, 10.59], [-6.578, 0.791, 10.616], [-9.878, 0.793, 10.643], [-9.878, -2.371, 10.629], [-6.587, 3.955, 10.623], [-3.291, -0.787, 11.523], [-6.588, -0.791, 11.557], [-6.584, -3.952, 11.547], [-3.291, 2.361, 11.541], [-6.585, 2.372, 11.548], [-9.877, 2.381, 11.586], [-9.879, -0.791, 11.628], [-6.581, 5.534, 11.554], [-4.921, -2.337, 12.404], [-8.232, -2.415, 12.41], [-1.661, 0.779, 12.394], [-4.914, 0.778, 12.396], [-8.209, 0.814, 12.403], [-11.544, 0.817, 12.395], [-4.934, 3.905, 12.407], [-8.243, 3.984, 12.406], [-16.489, 0.659, 14.697], [-14.282, -0.625, 14.657], [-18.706, 4.509, 14.807], [-16.483, 3.154, 14.583], [-18.705, -0.62, 14.645], [-16.486, -1.82, 14.639], [-14.27, -3.186, 14.777], [-18.709, 1.967, 14.678], [-20.873, -1.812, 14.826], [-18.714, -3.183, 14.758], [-16.484, -4.336, 14.347], [-20.891, 0.641, 14.874], [-14.275, 1.971, 14.692], [-18.713, -5.682, 14.849], [-23.074, -0.665, 14.097], [-17.198, 1.933, 16.764], [-15.0, 0.66, 16.756], [-12.815, -0.606, 16.851], [-17.166, 4.464, 16.728], [-19.37, 0.662, 16.795], [-17.201, -0.607, 16.774], [-15.01, -1.862, 16.769], [-19.387, 3.191, 16.816], [-21.6, -0.608, 16.842], [-19.378, -1.87, 16.804], [-17.18, -3.145, 16.731], [-21.605, 1.936, 16.817], [-21.6, -3.145, 16.785], [-19.396, -4.398, 16.837], [-17.152, -5.669, 16.706], [-17.926, 3.191, 18.842], [-15.73, 1.926, 18.842], [-13.535, 0.661, 18.842], [-11.34, -0.604, 18.842], [-20.121, 1.926, 18.842], [-17.926, 0.661, 18.842], [-15.73, -0.604, 18.842], [-13.535, -1.87, 18.842], [-22.317, 0.661, 18.842], [-20.121, -0.604, 18.842], [-17.926, -1.87, 18.842], [-15.73, -3.135, 18.842], [-22.317, -1.87, 18.842], [-20.121, -3.135, 18.842], [-17.926, -4.4, 18.842], [-16.462, 0.661, 20.898], [-14.267, -0.604, 20.898], [-18.658, 4.456, 20.898], [-16.462, 3.191, 20.898], [-18.658, -0.604, 20.898], [-16.462, -1.87, 20.898], [-14.267, -3.135, 20.898], [-18.658, 1.926, 20.898], [-20.853, -1.87, 20.898], [-18.658, -3.135, 20.898], [-16.462, -4.4, 20.898], [-20.853, 0.661, 20.898], [-14.267, 1.926, 20.898], [-18.658, -5.665, 20.898], [-23.048, -0.604, 20.898]]}, "structure_relaxed_by_DFT": {"cell_angstrom": [[-6.586, 6.326, 0.0], [-6.586, -6.326, 0.0], [0.0, 0.0, 26.398]], "elements": ["Nb", "Nb", "Nb", "Nb", "Nb", "Nb", "Nb", "Nb", "B", "B", "B", "B", "B", "B", "B", "B", "B", "B", "B", "B", "B", "B", "B", "B", "Nb", "Nb", "Nb", "Nb", "Nb", "Nb", "Nb", "Nb", "Nb", "Nb", "Nb", "Nb", "Nb", "Nb", "Nb", "Nb", "B", "B", "B", "B", "B", "B", "B", "B", "B", "B", "B", "B", "B", "B", "B", "B", "Nb", "Nb", "Nb", "Nb", "Nb", "Nb", "Nb", "Nb", "Cu", "Cu", "Cu", "Cu", "Cu", "Cu", "Cu", "Cu", "Cu", "Cu", "Cu", "Cu", "Cu", "Cu", "Cu", "Cu", "Cu", "Cu", "Cu", "Cu", "Cu", "Cu", "Cu", "Cu", "Cu", "Cu", "Cu", "Cu", "Cu", "Cu", "Cu", "Cu", "Cu", "Cu", "Cu", "Cu", "Cu", "Cu", "Cu", "Cu", "Cu", "Cu", "Cu", "Cu", "Cu", "Cu", "Cu", "Cu", "Cu", "Cu", "Cu", "Cu", "Cu", "Cu", "Cu", "Cu", "Cu", "Cu", "Cu", "Cu"], "positions_angstrom": [[-3.293, -0.792, 5.5], [-6.586, -0.792, 5.5], [-6.586, -3.955, 5.5], [-3.293, 2.371, 5.5], [-6.586, 2.371, 5.5], [-9.879, 2.371, 5.5], [-9.879, -0.792, 5.5], [-6.586, 5.534, 5.5], [-4.94, -2.373, 6.255], [-8.233, -2.373, 6.255], [-1.647, 0.79, 6.255], [-4.94, 0.79, 6.255], [-8.233, 0.79, 6.255], [-11.526, 0.79, 6.255], [-4.94, 3.953, 6.255], [-8.233, 3.953, 6.255], [-4.939, -0.791, 7.205], [-8.232, -0.791, 7.205], [-8.232, -3.954, 7.205], [-4.939, 2.372, 7.205], [-8.232, 2.372, 7.205], [-4.939, -3.954, 7.205], [-11.526, -0.791, 7.205], [-1.646, -0.791, 7.205], [-3.293, -2.372, 7.985], [-6.586, -2.372, 7.985], [-6.586, -5.535, 7.985], [-3.293, 0.791, 7.985], [-6.586, 0.791, 7.985], [-9.879, 0.791, 7.985], [-9.879, -2.372, 7.985], [-6.586, 3.954, 7.985], [-4.939, -0.796, 9.854], [-8.234, -0.793, 9.881], [-8.232, -3.952, 9.858], [-4.939, 2.374, 9.858], [-8.235, 2.366, 9.873], [-4.936, -3.959, 9.873], [-11.523, -0.793, 9.881], [-1.646, -0.797, 9.852], [-3.292, -2.382, 10.622], [-6.579, -2.375, 10.644], [-6.607, -5.539, 10.632], [-3.291, 0.789, 10.594], [-6.565, 0.787, 10.637], [-9.88, 0.783, 10.665], [-9.878, -2.368, 10.643], [-6.593, 3.95, 10.644], [-3.29, -0.796, 11.52], [-6.569, -0.795, 11.559], [-6.593, -3.956, 11.553], [-3.291, 2.372, 11.535], [-6.58, 2.367, 11.555], [-9.88, 2.36, 11.59], [-9.88, -0.792, 11.616], [-6.604, 5.529, 11.555], [-4.907, -2.344, 12.417], [-8.237, -2.411, 12.415], [-1.69, 0.78, 12.407], [-4.888, 0.779, 12.407], [-8.207, 0.796, 12.403], [-11.556, 0.797, 12.4], [-4.935, 3.909, 12.414], [-8.261, 3.975, 12.418], [-16.486, 0.659, 14.695], [-14.239, -0.608, 14.656], [-18.692, 4.51, 14.812], [-16.477, 3.126, 14.551], [-18.73, -0.609, 14.647], [-16.479, -1.784, 14.627], [-14.266, -3.17, 14.783], [-18.721, 1.969, 14.682], [-20.876, -1.814, 14.829], [-18.708, -3.169, 14.768], [-16.48, -4.272, 14.228], [-20.924, 0.658, 14.872], [-14.245, 1.966, 14.691], [-18.66, -5.667, 14.854], [-23.068, -0.654, 14.16], [-17.208, 1.938, 16.742], [-15.009, 0.663, 16.74], [-12.821, -0.596, 16.828], [-17.169, 4.468, 16.704], [-19.386, 0.666, 16.774], [-17.214, -0.602, 16.753], [-15.016, -1.853, 16.751], [-19.393, 3.2, 16.803], [-21.612, -0.607, 16.818], [-19.387, -1.868, 16.793], [-17.181, -3.139, 16.704], [-21.612, 1.943, 16.799], [-21.608, -3.143, 16.763], [-19.404, -4.398, 16.82], [-17.148, -5.659, 16.702], [-17.932, 3.192, 18.805], [-15.736, 1.926, 18.805], [-13.541, 0.661, 18.805], [-11.346, -0.604, 18.805], [-20.127, 1.926, 18.805], [-17.932, 0.661, 18.805], [-15.736, -0.604, 18.805], [-13.541, -1.869, 18.805], [-22.323, 0.661, 18.805], [-20.127, -0.604, 18.805], [-17.932, -1.869, 18.805], [-15.736, -3.134, 18.805], [-22.323, -1.869, 18.805], [-20.127, -3.134, 18.805], [-17.932, -4.399, 18.805], [-16.468, 0.661, 20.86], [-14.273, -0.604, 20.86], [-18.664, 4.457, 20.86], [-16.468, 3.192, 20.86], [-18.664, -0.604, 20.86], [-16.468, -1.869, 20.86], [-14.273, -3.134, 20.86], [-18.664, 1.926, 20.86], [-20.859, -1.869, 20.86], [-18.664, -3.134, 20.86], [-16.468, -4.399, 20.86], [-20.859, 0.661, 20.86], [-14.273, 1.926, 20.86], [-18.664, -5.665, 20.86], [-23.054, -0.604, 20.86]]}, "run_times": ["search of a film's placings with PET-MAD (124 atoms): 70 s on 16 vCPUs (AMD EPYC).", "r²SCAN+rVV10 relaxation of a slab, 5 runs (60 to 124 atoms): 55 to 1,247 s each on 16 vCPUs (AMD EPYC, Intel Xeon)."]}